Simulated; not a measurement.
{"formula": "La2SeF4", "space_group": "P4_2/mnm", "property": "effective masses", "method": {"name": "r²SCAN without spin–orbit coupling or phonons, as the bare bands' conductivity masses, averaged over each edge's carriers at 300 K", "program": "The DFT code and BoltzTraP2 26.3.1", "known_error": "In our tests against HSE06 with spin–orbit coupling, r²SCAN's mean masses were 8% off for the electrons of 12 semiconductors and 13% off for the holes of nine, which were mostly too light."}, "notes": ["A carrier's mass is the harmonic mean over directions.", "The distance to the next band is the least at one k-point, among the states within 0.1 eV of the edge.", "The remaining notes are on the crystal's structure and ground state.", "The gap of a halide in r²SCAN is typically 25 to 35% too narrow, by our tests."], "structure": {"cell": {"a": 7.636, "c": 4.001}, "sites": [["La", "4f", 0.279, 0.279, 0], ["Se", "2a", 0, 0, 0], ["F", "8i", 0.1693, 0.5889, 0]], "relaxed_in": "r²SCAN", "starting_structure": "a calculated one from the Alexandria database"}, "values": {"electron_mass_mₑ": 2.5, "electron_masses_by_direction_mₑ": {"in the ab plane": 5.0, "along c": 1.2}, "electron_density_of_states_mass_mₑ": 2.5, "effective_density_of_conduction_states_at_300_K_per_cm3": 1e+20, "conduction_bottom_at": "Γ", "distance_to_the_next_conduction_band_eV": 0.04, "hole_mass_mₑ": 1.9, "hole_masses_by_direction_mₑ": {"in the ab plane": 8.1, "along c": 0.73}, "hole_density_of_states_mass_mₑ": 2.7, "effective_density_of_valence_states_at_300_K_per_cm3": 1.1e+20, "valence_top_at": "Γ", "distance_to_the_next_valence_band_eV": 0.0}, "ground_state": {"method": "r²SCAN", "program": "dft", "energy_above_hull_meV_per_atom": 43, "magnetic_order": "none"}, "notes_on_the_results": {"notes": ["The remaining notes are on the crystal's structure and ground state.", "The crystal lies 43 meV per atom above another structure of this formula, one built by analogy with a form of Ce₂SeF₄, in space group R-3m."]}, "run_times": {"this_property": ["r²SCAN single point with band energies, 2 runs (14 atoms, 54 k-points): 15 s (bands at 36 k-points) and 17 s (bands at 16 k-points) on 4 vCPUs.", "r²SCAN single point with band energies, 4 runs (14 atoms, 54 k-points): from 10 s (bands at 150 k-points) to 14 s (bands at 320 k-points) on 16 vCPUs (AMD EPYC), summing to 48 s.", "BoltzTraP2, band interpolation and Boltzmann transport (14 atoms, 10 bands, 397 irreducible k-points): 14 s on 4 vCPUs (AMD EPYC).", "Together these used 16 vCPU-minutes."]}}